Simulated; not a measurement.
{"formula": "Ti5Sn2N3", "space_group": "R-3m", "property": "relaxed structure and formation energy", "method": {"name": "r²SCAN", "program": "dft", "known_error": "On compounds other than oxides and halides in our tests, it missed measured formation enthalpies by 0.06 eV per atom and volumes by 1.6% on average. Its competing phases and elements may have used any of our builds. Put on one zero, their energies agreed within 0.13 meV per atom in nine of ten, but about one magnetic run in fifty ended in another state."}, "notes": ["A learned potential took the relaxation's first steps, and DFT finished it. No distortion of lower symmetry was looked for, except any that an order of spins or orbitals brings, so the crystal may be unstable against one.", "The values with spin–orbit coupling rest on a further run, with no atom moved. All the others leave it out.", "The hull is built from a list of measured and predicted phases of these elements, in the same method. Most of those were relaxed by a learned potential and then loosely by DFT, which in a few left the potential's cell as it was.", "In our tests the cohesive energies of 22 transition metals missed by 0.4 eV per atom on average, and a compound carries its elements' errors in proportion.", "The states at the Fermi level are averaged over about 0.1 eV.", "A label such as Ti1 counts that element's sites, in the structure's order.", "The formation energy is relative to ω-Ti (lower in r²SCAN than its usual form), grey Sn and N₂ molecules.", "Our list of phases has no other structure of this formula, so none was compared."], "values": {"formation_energy_eV_per_atom": -1.303, "energy_above_hull_meV_per_atom": 26, "cohesive_energy_eV_per_atom": 5.73, "band_gap_eV": 0.0, "states_at_fermi_level_per_eV_per_atom": 0.67, "unenhanced_sommerfeld_coefficient_mJ_per_K2_per_mol_of_atoms": 1.57, "density_g_per_cm3": 6.48, "volume_Å3_per_atom": 13.3, "magnetic_order": "none", "formation_energy_with_spin_orbit_eV_per_atom": -1.303, "band_gap_with_spin_orbit_eV": 0.0, "states_at_fermi_level_with_spin_orbit_per_eV_per_atom": 0.67, "dimensions_of_bonding": 3, "is_polar": false, "nearest_neighbours_Å": {"Ti–N": 2.09, "Ti–Sn": 2.92}, "neighbours": {"Ti1": "6 N at 2.16 Å and 12 Ti (6 at 2.92 and 6 at 3.09 Å) [TiN₆ octahedron]", "Ti2": "3 N at 2.10 Å, 9 Ti (3 at 2.86 and 6 at 3.09 Å) and 3 Sn at 2.92 Å", "Ti3": "3 N at 2.09 Å, 9 Ti (3 at 2.92 and 6 at 3.09 Å) and 3 Sn at 2.92 Å", "Sn": "6 Ti at 2.92 Å and 6 Sn at 3.09 Å [anticuboctahedron]", "N1": "6 Ti at 2.10 Å [NTi₆ octahedron, angles 86 to 94°]", "N2": "6 Ti (3 at 2.09 and 3 at 2.16 Å) [NTi₆ octahedron, angles 87 to 95°]"}, "lowest_mixture_of_other_formulas": [{"formula": "Ti6N5", "space_group": "C2/m", "share_of_atoms": 0.647, "formation_energy_eV_per_atom": -1.854, "structure_is_from": "Alexandria"}, {"formula": "Ti2Sn3", "space_group": "Cmce", "share_of_atoms": 0.324, "formation_energy_eV_per_atom": -0.303, "structure_is_from": "the Materials Project"}, {"formula": "Ti3SnN", "space_group": "Cmcm", "share_of_atoms": 0.029, "formation_energy_eV_per_atom": -1.076, "structure_is_from": "OQMD"}], "energy_above_that_mixture_meV_per_atom": 26}, "structure": {"cell": {"a": 3.086, "c": 48.367}, "sites": [["Ti", "3a", 0, 0, 0], ["Ti", "6c", 0, 0, 0.1898], ["Ti", "6c", 0, 0, 0.2856], ["Sn", "6c", 0, 0, 0.0956], ["N", "3b", 0, 0, 0.5], ["N", "6c", 0, 0, 0.3586]], "relaxed_in": "r²SCAN", "before_relaxation": {"source": "a calculated one, made by putting other elements into a structure from the Materials Project or the Crystallography Open Database and relaxing it with the learned potential PET-OMat", "space_group": "R-3m", "cell": {"a": 3.119, "c": 47.955}, "sites": [["Ti", "3a", 0, 0, 0], ["Ti", "6c", 0, 0, 0.1897], ["Ti", "6c", 0, 0, 0.2857], ["Sn", "6c", 0, 0, 0.0955], ["N", "3b", 0, 0, 0.5], ["N", "6c", 0, 0, 0.3588]]}}, "notes_on_the_results": {"notes": ["Through its 6 N, Ti1 shares edges with 12 Ti, and corners with 6 Ti (Ti–N–Ti 177°). Through their 3 N, Ti2 and Ti3 each share edges with 3 Ti, and corners with 9 Ti (Ti–N–Ti 94 to 180°). That count leaves out Sn.", "No lower state came from starting with parallel or opposed spins. The first, coarse run had moments, which died in the relaxation."]}, "run_times": {"relaxation_and_ground_state": ["The learned potential PET-MAD, first guess at the structure, which DFT may not use (10 atoms): 13 s on 4 vCPUs (AMD EPYC).", "r²SCAN single point, 10 runs (10 atoms): from 7 s (289 k-points, light settings) to 18 s (289 k-points, spin-polarised, light settings) on 4 vCPUs (AMD EPYC), summing to 1.9 min.", "r²SCAN single point, 2 runs (20 atoms, 200 k-points, spin-polarised, light settings): 20 to 23 s each on 16 vCPUs (AMD EPYC).", "r²SCAN relaxation, 2 runs (10 atoms, 361 k-points, spin-polarised, 5 steps): 13 to 14 s each on 16 vCPUs (AMD EPYC).", "r²SCAN single point with band energies (10 atoms, 338 k-points, bands at 179 k-points): 11 s on 16 vCPUs (AMD EPYC).", "r²SCAN single point with density of states (10 atoms, 169 k-points, 1,352-point k-mesh for the density of states): 15 s on 4 vCPUs (AMD EPYC).", "r²SCAN+SOC single point with density of states (10 atoms, 169 k-points, 1,352-point k-mesh for the density of states): 16 s on 16 vCPUs (AMD EPYC).", "Together these used 35 vCPU-minutes."]}}